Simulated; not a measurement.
{"formula": "C15H11AgCl3N5O3", "space_group": "P-1", "property": "refractive index and optical absorption", "method": {"name": "r²SCAN+rVV10 by independent particles, moved to HSE06's gap, without excitons, local fields, phonons or spin–orbit coupling", "program": "dft", "known_error": "In our tests on 54 crystals with direct gaps over 1.2 eV, it missed the refractive index measured below the gap by 3% on average, while Abbe numbers were about a quarter too high, and absorption near the edge was often only half the measured."}, "notes": ["Local fields would lower the index and the absorption most for light polarised perpendicular to its layers. In our tests on four layered semiconductors, that index less the one within the layers was 0.2 to 0.6 too high, so a large birefringence may be half the real one, and a small one many times too small or of the wrong sign.", "The onsets share the error of HSE06's gap. In our tests on 80 compounds of Cu or Ag, HSE06 missed the measured gap by 0.35 eV on average, and was usually too narrow.", "Coordinates of k are in the reciprocal axes of the conventional cell.", "The remaining notes are on the crystal's structure and ground state.", "r²SCAN+rVV10 puts Cu's and Ag's filled d levels too high, so such a compound's gap is typically 0.6 to 1.1 eV too narrow, and can close."], "values": {"refractive_index_at_long_wavelengths": 1.84, "electronic_permittivity": 3.41, "refractive_index_at_589_nm": 1.9, "refractive_index_at_589_nm_by_polarisation": {"at 30° from a": 1.66, "at 48° from c": 2.0, "at 43° from b": 2.04}, "birefringence_at_long_wavelengths": 0.329, "birefringence_at_589_nm": 0.381, "abbe_number": 16, "onset_of_direct_absorption_at_1_per_μm_eV": 2.96, "onset_above_band_gap_eV": 0.02, "onset_of_direct_absorption_at_10_per_μm_eV": 4.17, "direct_absorption_at_589_nm_per_μm": 0, "efficiency_of_an_ideal_solar_cell_0.5_μm_thick_by_direct_absorption_percent": 3.6}, "structure": {"cell": {"a": 8.099, "b": 9.499, "c": 12.378, "alpha": 79.38, "beta": 83.81, "gamma": 64.53}, "sites": [["Ag", "2i", 0.0816, 0.2972, 0.4549], ["C", "2i", 0.1177, 0.7642, 0.3223], ["C", "2i", 0.1592, 0.2279, 0.0136], ["C", "2i", 0.2173, 0.739, 0.2236], ["C", "2i", 0.2242, 0.4836, 0.2621], ["C", "2i", 0.2783, 0.5916, 0.1925], ["C", "2i", 0.3495, 0.9404, 0.4392], ["C", "2i", 0.3623, 0.6525, 0.996], ["C", "2i", 0.3692, 0.1743, 0.6578], ["C", "2i", 0.3916, 0.5457, 0.0938], ["C", "2i", 0.3843, 0.0207, 0.6878], ["C", "2i", 0.422, 0.623, 0.5612], ["C", "2i", 0.4207, 0.4781, 0.6036], ["C", "2i", 0.4696, 0.6072, 0.903], ["C", "2i", 0.4955, 0.8027, 0.4118], ["C", "2i", 0.5003, 0.6472, 0.4569], ["O", "2i", 0.0397, 0.6861, 0.7437], ["O", "2i", 0.0428, 0.8833, 0.6238], ["O", "2i", 0.0743, 0.8771, 0.7974], ["N", "2i", 0.0526, 0.8153, 0.7224], ["N", "2i", 0.0776, 0.6538, 0.3872], ["N", "2i", 0.1282, 0.5136, 0.3552], ["N", "2i", 0.3411, 0.0844, 0.4057], ["N", "2i", 0.4765, 0.1051, 0.3438], ["H", "2i", 0.0351, 0.2782, 0.0636], ["H", "2i", 0.0667, 0.877, 0.3515], ["H", "2i", 0.2473, 0.8329, 0.1747], ["H", "2i", 0.2342, 0.9351, 0.4902], ["H", "2i", 0.2526, 0.7699, 0.992], ["H", "2i", 0.2582, 0.3679, 0.2419], ["H", "2i", 0.2522, 0.2722, 0.6859], ["H", "2i", 0.2786, -0.0046, 0.7375], ["H", "2i", 0.3667, 0.7175, 0.61], ["H", "2i", 0.3616, 0.4619, 0.6853], ["H", "2i", 0.4438, 0.69, 0.8269], ["Cl", "2i", 0.1358, 0.0949, 0.9398], ["Cl", "2i", 0.189, 0.3821, 0.9212], ["Cl", "2i", 0.3423, 0.1259, 0.1047]], "relaxed_in": "r²SCAN+rVV10", "starting_structure": "a measured one from the Crystallography Open Database"}, "ground_state": {"method": "r²SCAN+rVV10", "program": "dft", "energy_above_hull_meV_per_atom": 462, "magnetic_order": "none"}, "notes_on_the_results": {"notes": ["Every transition is moved up by 1.17 eV, which makes the least direct gap 2.93 eV, as in HSE06. That is also its band gap.", "The transition across r²SCAN+rVV10's least direct gap, at the zone-boundary point k = (0, 0.5, 0), is weak: its Kane energy 2|p|²/m is 0.06 eV, as a mean over polarisations. The first transition at that point whose mean Kane energy is 1 eV or more lies 1.55 eV higher.", "Some polarisation reaches 1 per μm at 2.93 eV, and each has done so by 3.39 eV. But they don't all reach it at once until 3.58 eV.", "Up to 10 eV, the mean ε₂, smoothed by 0.1 eV, has 5 peaks, of which the lowest in energy and the most prominent are 0.74 at 3.7 eV, 4.5 at 4.4 eV, 3.9 at 6.7 eV and 1.7 at 9.8 eV.", "The mean indices, the absorption, its onsets and the efficiency are from n and k averaged over the three principal polarisations, whose permittivities are the eigenvalues of the complex tensor. The electronic permittivity is the mean of those eigenvalues in the static limit, and so needn't be the mean index squared.", "Sunlight (AM1.5G) offers 2.2 mA/cm² above the band gap of 2.93 eV, of which a film 500 nm thick on a mirror, with no reflection at its front, absorbs 1.5. With only the radiative loss of a perfect absorber with that gap, a film's efficiency would be 3.6%."]}, "run_times": {"this_property": ["HSE06 single point with band energies (76 atoms, 12 k-points, bands at 6 k-points): 77 s on 32 vCPUs (Intel Xeon).", "r²SCAN+rVV10 single point with independent-particle optics (76 atoms, 24 k-points, 12-point k-mesh for the optics, 349 bands, k·p interpolation between the k-points): 1.7 min on 16 vCPUs (AMD EPYC).", "r²SCAN+rVV10 single point with independent-particle optics (76 atoms, 24 k-points, 1 k-point for the optics, 101 empty bands): 43 s on 16 vCPUs (AMD EPYC).", "Together these used 79 vCPU-minutes."]}}